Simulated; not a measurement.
{"formula": "Ag5AuIn2", "space_group": "Pbam", "property": "electric field gradients and quadrupole couplings", "method": {"name": "r²SCAN", "program": "dft", "known_error": "These runs use's own PAW data, which differ from the ground state's."}, "notes": ["The gradients are for atoms at rest. Vzz is the tensor's principal value of largest size. A coupling is the size of eQVzz/h, for the isotope's tabulated quadrupole moment Q (Stone, IAEA, INDC(NDS)-0833, 2021). A site's number counts its element's sites in the structure's order.", "Spin–orbit coupling is left out, which can move the gradients at and beside Au and In. In our tests it moved some heavy elements' by next to nothing, and Bi's in Bi₂Se₃ by over half."], "caution": "Some of these results are doubtful; see the notes after them.", "structure": {"cell": {"a": 6.026, "b": 12.05, "c": 4.043}, "sites": [["Ag", "2a", 0, 0, 0], ["Ag", "4g", 0.0121, 0.2506, 0], ["Ag", "4h", 0.2373, 0.8722, 0.5], ["Au", "2c", 0, 0.5, 0], ["In", "4h", 0.24, 0.6224, 0.5]], "relaxed_in": "r²SCAN", "starting_structure": "a calculated one from the Alexandria database"}, "values": {"sites": {"Ag1": {"Vzz_1e21_V_per_m2": -3.5, "asymmetry": 0.22}, "Ag2": {"Vzz_1e21_V_per_m2": -3.51, "asymmetry": 0.06}, "Ag3": {"Vzz_1e21_V_per_m2": -2.38, "asymmetry": 0.48}, "Au": {"Vzz_1e21_V_per_m2": -6.97, "asymmetry": 0.72, "Vzz_axis": "at 89° to its shortest bond (to In)", "isotope": "197Au", "quadrupole_coupling_size_MHz": 92.1, "highest_NQR_line_MHz": 49.9}, "In": {"Vzz_1e21_V_per_m2": -1.33, "asymmetry": 0.43, "isotope": "115In", "quadrupole_coupling_size_MHz": 24.8, "highest_NQR_line_MHz": 4.07}}}, "ground_state": {"method": "r²SCAN", "program": "dft", "energy_above_hull_meV_per_atom": 41, "magnetic_order": "none"}, "notes_on_the_results": {"notes": ["At Au, a coarser mesh of k-points changes the gradient by 10%.", "By Löwdin's projections in the DFT code, Au's d orbitals hold 9.72 electrons, and dxy + dx²−y² − (dxz + dyz)/2 − dz² is −0.07, with z along the axis of Vzz. These counts move charge from anions to cations, so they compare only between sites with like neighbours, and to about 0.03 electron. A positive imbalance makes Vzz more positive, but uneven p orbitals, which aren't counted, often outweigh it.", "The gradient at Au is less sure than the known error says. Those of linear gold(I) were 11 to 38% too small, and those of square-planar gold(III) up to 1.9 mm/s off, most of all where the measured one is near zero.", "At Ag1, Ag2, Ag3 and In, a coarser mesh of k-points may change the gradient by up to a quarter, or by 0.04 × 10²¹ V/m² where it is small."]}, "run_times": {"this_property": ["r²SCAN single point with electric field gradients (16 atoms, 640 k-points): 83 s on 4 vCPUs (Intel Xeon).", "r²SCAN single point with electric field gradients on a coarser k-mesh as a check (16 atoms, 288 k-points): 60 s on 4 vCPUs (Intel Xeon).", "r²SCAN single point (16 atoms, 288 k-points): 53 s on 16 vCPUs (Intel Xeon).", "Together these used 24 vCPU-minutes."]}}